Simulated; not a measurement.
{"formula": "CuHfF6", "space_group": "Fm-3m", "property": "band gap", "method": {"name": "HSE06, without phonons or spin–orbit coupling, but for the values that name the coupling", "program": "dft", "known_error": "In our tests on 44 magnetic insulators of 3d metals, HSE06 missed the measured gap, mostly an edge of absorption, by 0.7 eV on average, and was usually too wide."}, "notes": ["The least direct gap is taken within one spin.", "HSE06's band edges were sought on its k-mesh, at points where the ground state's bands lie at or near their edges, and where its own levels pointed to a narrower gap. So a place that symmetry doesn't fix is usually taken from those bands, and is only rough.", "Excitations within a partly filled d shell can absorb light far below this gap.", "That is with the moments along c, and is only an estimate, since a magnet's band edges may be other states in the two methods.", "Coordinates of k are in the reciprocal axes of the conventional cell.", "The remaining notes are on the crystal's structure and ground state.", "r²SCAN can choose the wrong magnetic order, or give one to a crystal that really has none."], "caution": "The crystal's structure or ground state is in some doubt; see the notes after the results.", "structure": {"cell": {"a": 8.013}, "sites": [["Cu", "4a", 0, 0, 0], ["Hf", "4b", 0.5, 0.5, 0.5], ["F", "24e", 0.2504, 0, 0]], "relaxed_in": "r²SCAN", "starting_structure": "a calculated one from the Open Quantum Materials Database"}, "values": {"band_gap_eV": 4.31, "gap_type": "indirect", "valence_top_at": "L", "conduction_bottom_at": "Γ", "least_direct_gap_eV": 4.48, "least_direct_gap_at": "near k = (0.48, 0.48, 0)", "band_gap_with_spin_orbit_eV": 4.3, "sizes_of_the_largest_moments_within_atomic_spheres_μB": {"Cu": 0.86}}, "ground_state": {"method": "r²SCAN", "program": "dft", "energy_above_hull_meV_per_atom": 49, "band_gap_eV": 0.85, "band_gap_with_spin_orbit_eV": 0.84, "magnetic_order": "ferromagnetic", "kind_of_order_is_decided_in_this_method": false}, "notes_on_the_results": {"notes": ["Both edges belong to the minority spin.", "The gap with spin–orbit coupling is HSE06's, less the 0.01 eV that the coupling takes from the gap in r²SCAN on this structure.", "The remaining notes are on the crystal's structure and ground state.", "Another structure of this formula, one built by analogy in space group R-3, lies 7 meV per atom below the crystal.", "The magnetic order is undecided, since the lowest states are too close to rank with confidence.", "A distortion to a lower symmetry strains the crystal by up to 2.5% and shifts atoms by up to 0.07 Å, which is averaged out in the structure that is given."]}, "run_times": {"this_property": ["HSE06 single point with band energies (8 atoms, 75 k-points, bands at 5 k-points, spin-polarised): 36 s on 16 vCPUs (AMD EPYC)."]}}